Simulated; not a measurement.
{"formula": "Sr2CoPoO6", "space_group": "P2_1/c", "property": "band gap", "method": {"name": "HSE06, without phonons or spin–orbit coupling, but for the values that name the coupling", "program": "dft", "known_error": "In our tests on 44 magnetic insulators of 3d metals, HSE06 missed the measured gap, mostly an edge of absorption, by 0.7 eV on average, and was usually too wide."}, "notes": ["Whether the gap is direct is judged in the zone of the magnetic cell, which is twice as large as the crystal's primitive cell and folds its bands.", "That is with the moments along c, and is only an estimate, since a magnet's band edges may be other states in the two methods.", "The remaining notes are on the crystal's structure and ground state.", "Rough estimates, from structures that learned potentials relaxed, put some other structures of this formula higher, and DFT didn't calculate them.", "Nearly all the compounds of Po from which the hull is built are copies of like elements' compounds, so a missing competing phase is likelier than usual.", "r²SCAN+U can choose the wrong magnetic order, or give one to a crystal that really has none."], "caution": "The crystal's structure or ground state is in some doubt; see the notes after the results.", "structure": {"cell": {"a": 5.744, "b": 5.758, "c": 9.926, "beta": 125.26}, "sites": [["Sr", "4e", 0.243, 0.0307, 0.7495], ["Co", "2a", 0, 0, 0], ["Po", "2d", 0.5, 0, 0.5], ["O", "4e", 0.1812, 0.2133, 0.4637], ["O", "4e", 0.2503, 0.7176, 0.4625], ["O", "4e", 0.3223, 0.016, 0.2517]], "relaxed_in": "r²SCAN+U (U = 2.3 eV on Co)", "starting_structure": "a guess, made by putting other elements into another crystal's structure, with its cell estimated from like compounds, by learned potentials and a fit to DFT's volumes"}, "values": {"band_gap_eV": 1.15, "gap_type": "direct", "least_direct_gap_eV": 1.15, "band_gap_with_spin_orbit_eV": 1.17, "sizes_of_the_largest_moments_within_atomic_spheres_μB": {"Co": 2.58}}, "ground_state": {"method": "r²SCAN+U", "program": "dft", "energy_above_hull_meV_per_atom": 20, "band_gap_eV": 0.62, "band_gap_with_spin_orbit_eV": 0.64, "magnetic_order": "antiferromagnetic"}, "notes_on_the_results": {"notes": ["The gap with spin–orbit coupling is HSE06's, plus the 0.02 eV that the coupling adds to the gap in r²SCAN+U on this structure.", "The coupling changes the ground state's gap by at most a third, and on average narrows its direct gaps by under a third of the least one, so the bands are taken not to be inverted by it.", "The remaining notes are on the crystal's structure and ground state.", "The ground state's band edges weren't searched for again with spin–orbit coupling, so its gap with that may be too wide."]}, "run_times": {"this_property": ["HSE06 single point (40 atoms, 16 k-points, spin-polarised): 2.7 min on 32 vCPUs (Intel Xeon)."]}}